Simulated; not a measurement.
{"formula": "Hf2CuIn", "space_group": "P4/mmm", "property": "electric field gradients and quadrupole couplings", "method": {"name": "r²SCAN", "program": "dft", "known_error": "In our tests on 74 crystals, 83 quadrupole couplings of various elements lay typically 10% from the measured ones, and within 25% four times in five, though small ones can be far off."}, "notes": ["The gradients are for atoms at rest. Vzz is the tensor's principal value of largest size. A coupling is the size of eQVzz/h, for the isotope's tabulated quadrupole moment Q (Stone, IAEA, INDC(NDS)-0833, 2021).", "Spin–orbit coupling is left out, which can move the gradients at and beside Hf and In. In our tests it moved some heavy elements' by next to nothing, and Bi's in Bi₂Se₃ by over half."], "caution": "Some of these results are doubtful; see the notes after them.", "structure": {"cell": {"a": 3.091, "c": 7.923}, "sites": [["Hf", "2g", 0, 0, 0.2203], ["Cu", "1c", 0.5, 0.5, 0], ["In", "1d", 0.5, 0.5, 0.5]], "relaxed_in": "r²SCAN", "starting_structure": "a calculated one from the Alexandria database"}, "values": {"sites": {"Hf": {"Vzz_1e21_V_per_m2": 9.76, "asymmetry": 0.0, "isotope": "177Hf", "quadrupole_coupling_size_MHz": 795, "highest_NQR_line_MHz": 170}, "Cu": {"Vzz_1e21_V_per_m2": -0.01}, "In": {"Vzz_1e21_V_per_m2": -10.4, "asymmetry": 0.0, "isotope": "115In", "quadrupole_coupling_size_MHz": 194, "highest_NQR_line_MHz": 32.4}}}, "ground_state": {"method": "r²SCAN", "program": "dft", "energy_above_hull_meV_per_atom": 101, "magnetic_order": "none"}, "notes_on_the_results": {"notes": ["At Cu, a coarser mesh of k-points changes the gradient by 180%.", "By Löwdin's projections, Cu's d orbitals hold 9.62 electrons, and dxy + dx²−y² − (dxz + dyz)/2 − dz² is +0.03, with z along the axis of Vzz. These counts move charge from anions to cations, so they compare only between sites with like neighbours, and to about 0.03 electron. A positive imbalance makes Vzz more positive, but uneven p orbitals, which aren't counted, often outweigh it.", "At Hf and In, a coarser mesh of k-points may change the gradient by up to a quarter, or by 0.04 × 10²¹ V/m² where it is small.", "At Cu the asymmetry comes out as 0.00, with Vzz along c, and 63Cu's coupling and highest NQR line as 0.063 and 0.032 MHz. Only Vzz is given as a value, and it shows only that the gradient is near zero, since in a metal so small a one may be mostly the k-mesh's noise."]}, "run_times": {"this_property": ["r²SCAN single point with electric field gradients (4 atoms, 12,960 k-points): 22 s on 16 vCPUs (Intel Xeon).", "r²SCAN single point with electric field gradients (4 atoms, 5,054 k-points): 28 s on 4 vCPUs (Intel Xeon).", "r²SCAN single point (4 atoms, 2,700 k-points): 23 s on 4 vCPUs (Intel Xeon).", "Together these used 9.3 vCPU-minutes."]}}